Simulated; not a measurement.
{"formula": "Co2Ni", "space_group": "I4_1/amd", "property": "magnetic ground state among collinear orders", "method": {"name": "r²SCAN", "program": "dft", "known_error": "On metals of V to Ni other than oxides and halides in our tests, it told rightly whether a magnet has a net moment or is an antiferromagnet in 82 of 96, made strong magnets' net moments 14% too large on average, and gave moments to 13 of 22 that have no magnetic order. Its competing phases and elements may have used any of our builds. Put on one zero, their energies agreed within 0.13 meV per atom in nine of ten, but about one magnetic run in fifty ended in another state."}, "notes": ["The moments are spins alone, and a site's is that within a sphere whose radius is about 0.4 of its atom's shortest bond.", "A label such as Co1 counts that element's sites, in the structure's order.", "Moments that are too large can reverse the polarisation's sign, as they do in iron.", "r²SCAN puts the magnetic metals Cr, Fe and Co too low in energy beside many of their compounds, so one that has been made can seem unstable, most of all where that element is among its competing phases.", "In our tests r²SCAN made most magnetic metals' net moments too large, a few by over half. A weak moment can be several times too large, and even a large one may not be real."], "caution": "Some of these results are doubtful; see the notes after them.", "values": {"magnetic_order": "ferromagnetic", "kind_of_order_is_decided_in_this_method": true, "net_moment_μB_per_formula_unit": 4.37, "magnetisation_T": 1.59, "site_moments_μB": {"Co1": 1.96, "Co2": 2.01, "Ni": 0.7}, "spin_polarisation_at_fermi_level_percent": -65, "list_of_orders": [{"order": "parallel spins", "energy_meV_per_magnetic_atom": 0}, {"order": "spins opposed in all of the Ni–Ni pairs at 2.44 Å, none of the Co1–Co2 pairs at 2.45 Å, none at 2.46 Å and none of the Co2–Co2 pairs at 3.42 Å (0.5 μB on Ni)", "energy_meV_per_magnetic_atom": 110}, {"order": "spins opposed in none of the Ni–Ni pairs at 2.44 Å, none of the Co1–Co2 pairs at 2.45 Å, all at 2.46 Å and all of the Co2–Co2 pairs at 3.42 Å", "energy_meV_per_magnetic_atom": 201}]}, "structure": {"origin_choice": 2, "cell": {"a": 3.526, "c": 20.575}, "sites": [["Co", "8e", 0, 0.25, 0.1245], ["Co", "8e", 0, 0.25, 0.2922], ["Ni", "8e", 0, 0.25, 0.791]], "relaxed_in": "r²SCAN", "starting_structure": "a calculated one from the Alexandria database"}, "ground_state": {"method": "r²SCAN", "program": "dft", "energy_above_hull_meV_per_atom": 17}, "notes_on_the_results": {"notes": ["By their coarse meshes of k-points, the list's energies can be several meV off.", "The polarisation is averaged over about 0.1 eV, and is negative since it favours the minority spin.", "This is the lowest state found from 23 collinear starts. The list's distances and energies, per Co or Ni atom, are from rougher runs with fewer k-points, on the structure relaxed from parallel spins. With the two compared states relaxed and with the full k-points, the best other state lies 100 meV per Co or Ni atom higher. The list leaves out further states, from +202 up."]}}